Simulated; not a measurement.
{"formula": "SrAl2", "space_group": "Fd-3m", "property": "relaxed structure and formation energy", "method": {"name": "r²SCAN", "program": "dft", "known_error": "On alloys and other crystals with few anions or none in our tests, it missed measured formation enthalpies by 0.05 eV per atom and volumes by 1.5% on average. Its competing phases and elements may have used one too. Put on one zero, their energies agreed within 0.13 meV per atom in nine of ten, but about one magnetic run in fifty ended in another state."}, "notes": ["A learned potential took the relaxation's first steps, and DFT finished it. No distortion of lower symmetry was looked for, except any that an order of spins or orbitals brings, so the crystal may be unstable against one.", "The hull is built from a list of measured and predicted phases of these elements, in the same method. Most of those were relaxed by a learned potential and then loosely by DFT, which in a few left the potential's cell as it was.", "The states at the Fermi level are averaged over about 0.1 eV.", "The formation energy is relative to fcc Sr (ferromagnetic in r²SCAN, unlike the real metal; the moments lower it by about 8 meV per atom) and fcc Al.", "A real form can lie above another if it is made at high pressure or temperature. DFT can also misrank two forms, as r²SCAN puts rutile above anatase, and hcp Co above bcc."], "values": {"formation_energy_eV_per_atom": -0.284, "energy_above_hull_meV_per_atom": 16, "cohesive_energy_eV_per_atom": 3.28, "band_gap_eV": 0.0, "states_at_fermi_level_per_eV_per_atom": 0.44, "unenhanced_sommerfeld_coefficient_mJ_per_K2_per_mol_of_atoms": 1.05, "density_g_per_cm3": 3.33, "volume_Å3_per_atom": 23.5, "magnetic_order": "none", "dimensions_of_bonding": 3, "is_polar": false, "nearest_neighbours_Å": {"Al–Al": 2.92, "Sr–Al": 3.43}, "neighbours": {"Sr": "12 Al at 3.43 Å and 4 Sr at 3.58 Å", "Al": "6 Al at 2.92 Å and 6 Sr at 3.43 Å [icosahedron]"}, "lowest_mixture_of_other_formulas": [{"formula": "Sr5Al9", "space_group": "R-3m", "share_of_atoms": 0.849, "formation_energy_eV_per_atom": -0.297, "structure_is_from": "the Materials Project"}, {"formula": "SrAl4", "space_group": "I4/mmm", "share_of_atoms": 0.151, "formation_energy_eV_per_atom": -0.26, "structure_is_from": "the Materials Project"}], "energy_above_that_mixture_meV_per_atom": 7}, "measured": ["Measured on Al2Sr (orthorhombic, Imma): density 3.12 g/cm³."], "structure": {"origin_choice": 2, "cell": {"a": 8.262}, "sites": [["Sr", "8a", 0.125, 0.125, 0.125], ["Al", "16d", 0.5, 0.5, 0.5]], "relaxed_in": "r²SCAN", "before_relaxation": {"source": "a calculated one from the Materials Project", "space_group": "Fd-3m", "origin_choice": 2, "cell": {"a": 8.257}, "sites": [["Sr", "8a", 0.125, 0.125, 0.125], ["Al", "16d", 0.5, 0.5, 0.5]]}}, "notes_on_the_results": {"notes": ["The crystal lies 16 meV per atom above another structure of this formula, one from the Materials Project in space group Imma. That structure has a formation energy of −0.300 eV per atom and 25.1 Å³ per atom, and is listed with 6 atoms in its primitive cell. On its own mesh of k-points, that structure's gap is zero in r²SCAN. The Materials Project or the COD lists a sample in that space group.", "The relaxed crystal is itself among the listed phases, one from the Materials Project, and the Materials Project or the COD lists a sample in its space group.", "No lower state came from starting with parallel or opposed spins."]}, "run_times": {"relaxation_and_ground_state": ["The learned potential PET-MAD, first guess at the structure, which DFT may not use (6 atoms): 12 s on 4 vCPUs (AMD EPYC).", "r²SCAN single point, 9 runs: from 5 s (6 atoms, 6×6×6 k-mesh, light settings) to 12 s (12 atoms, 108 k-points, spin-polarised, light settings) on 4 vCPUs (AMD EPYC), summing to 66 s.", "r²SCAN relaxation (6 atoms, 7×7×7 k-mesh, 4 steps): 7 s on 4 vCPUs (AMD EPYC).", "r²SCAN single point with band energies (6 atoms, 7×7×7 k-mesh, bands at 68 k-points): 8 s on 4 vCPUs (AMD EPYC).", "Together these used 6.2 vCPU-minutes."]}}